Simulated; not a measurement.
{"formula": "Pu2O5", "space_group": "C2/c", "property": "Bader charges", "method": {"name": "r²SCAN+U (U = 1 eV on Pu), with Bader's analysis of the density", "program": "our DFT code", "known_error": "In our tests on over 100 crystals, our DFT code's and VASP's mean charges of an element differed by 0.01 e in the median, and by about 0.3 e at most, in perchlorates, where our DFT code's match a calculation with all the electrons."}, "notes": ["Sites are numbered by element in the order of the structure's list, and are given only where an element's atoms differ by 0.05 e or more.", "A Bader charge is not an oxidation state: in a salt it's usually smaller, and in an alloy it also counts how the atoms share the space.", "Our own script averages the atoms' charges, and gives any maximum of the density on a bond between two like atoms of a non-metal or metalloid to those atoms.", "The values leave out spin–orbit coupling.", "The remaining notes are on the crystal's structure and ground state.", "r²SCAN+U can choose the wrong magnetic order, or give one to a crystal that really has none."], "caution": "The crystal's structure or ground state is in some doubt; see the notes after the results.", "structure": {"cell": {"a": 9.28, "b": 6.547, "c": 8.208, "beta": 115.41}, "sites": [["Pu", "4a", 0, 0, 0], ["Pu", "4e", 0, 0.4575, 0.25], ["O", "4e", 0, 0.0926, 0.25], ["O", "8f", 0.0105, 0.2938, 0.9711], ["O", "8f", 0.2191, 0.4615, 0.3551]], "relaxed_in": "r²SCAN+U (U = 1 eV on Pu)", "starting_structure": "a guess, made by putting other elements into another crystal's structure, and relaxing or resizing it with learned potentials"}, "values": {"mean_charges_e": {"Pu": 2.6, "O": -1.04}, "charges_of_unlike_sites_e": {"O1": -1.15, "O2": -1.06, "O3": -0.97}, "mean_basin_volumes_Å3": {"Pu": 15.7, "O": 16.2}}, "ground_state": {"method": "r²SCAN+U", "program": "our DFT code", "energy_above_hull_meV_per_atom": 89, "magnetic_order": "antiferromagnetic"}, "notes_on_the_results": {"notes": ["The remaining notes are on the crystal's structure and ground state.", "The ground state's moments on plutonium are the spins alone, without the orbital moments that spin–orbit coupling brings. The real moments on plutonium, and their order, may be quite different, or they may vanish."]}, "run_times": {"this_property": ["Our DFT code, r²SCAN+U single point with Bader charges (28 atoms, 120 k-points, spin-polarised): 7.8 min on 16 vCPUs (Intel Xeon)."]}}